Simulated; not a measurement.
{"formula": "MgAg12In3", "space_group": "P4/mmm", "property": "electric field gradients and quadrupole couplings", "method": {"name": "r²SCAN", "program": "dft", "known_error": "In our tests on 74 crystals, 83 quadrupole couplings of various elements lay typically 10% from the measured ones, and within 25% four times in five, though small ones can be far off."}, "notes": ["Spin–orbit coupling is left out, which can move the gradients at and beside In. In our tests it moved some heavy elements' by next to nothing, and Bi's in Bi₂Se₃ by over half."], "caution": "Some of these results are doubtful; see the notes after them.", "values": {"sites": null}, "structure": {"cell": {"a": 4.2, "c": 16.438}, "sites": [["Mg", "1a", 0, 0, 0], ["Ag", "1c", 0.5, 0.5, 0], ["Ag", "1d", 0.5, 0.5, 0.5], ["Ag", "2h", 0.5, 0.5, 0.2478], ["Ag", "4i", 0, 0.5, 0.1214], ["Ag", "4i", 0, 0.5, 0.3736], ["In", "1b", 0, 0, 0.5], ["In", "2g", 0, 0, 0.2469]], "relaxed_in": "r²SCAN", "starting_structure": "a calculated one from the Alexandria database"}, "ground_state": {"method": "r²SCAN", "program": "dft", "energy_above_hull_meV_per_atom": 9, "magnetic_order": "none"}, "notes_on_the_results": {"notes": ["The gradients are for atoms at rest. Vzz is the tensor's principal value of largest size, in 10²¹ V/m², and η its asymmetry. C_Q is the size of eQVzz/h, for ¹¹⁵In, which has spin 9/2 and Q = +772 mb (Stone, IAEA, INDC(NDS)-0833, 2021). A site's number counts its element's sites in the structure's order. None is given as a value, since a gradient at In didn't settle.", "The gradient at In1 didn't settle, since its Vzz of about +0.14 changes by 0.08 on a coarser mesh of k-points.", "The gradient at In2 didn't settle, since its Vzz of about +0.22 changes by 0.36 on a coarser mesh of k-points.", "Vzz at other sites: Mg +0.33, Ag1 −2.19, Ag2 −2.67, Ag3 −2.44, Ag4 −3.34, Ag5 −2.88. Vzz at Mg and Ag1 is unsure, since it changes much with the k-points.", "At another element's site that isn't called unsure, a coarser mesh of k-points may change the gradient by up to a quarter, or by 0.04 × 10²¹ V/m² where it is small."]}, "run_times": {"this_property": ["r²SCAN single point with electric field gradients (16 atoms, 676 k-points): 29 s on 16 vCPUs (Intel Xeon).", "r²SCAN single point with electric field gradients (16 atoms, 288 k-points): 29 s on 4 vCPUs (AMD EPYC).", "Together these used 9.7 vCPU-minutes."]}}